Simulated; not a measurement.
{"step": "Si(CH3)(N(C(CH3)(NCH(CH3)2))(CH(CH3)2))* → iPr-amd* + SiCH3*", "abbreviations": {"iPr-amd": "N,N'-diisopropylacetamidinate, C8H17N2"}, "face": "Co(0001)", "about": "Part of a network of reactions for the thermal atomic layer deposition of Co on itself. The slab was cut from the crystal at rev-vdW-DF2's lattice (a = 2.478, c = 4.003 Å), and is 6.0 Å thick, with its lowest 50% of atoms held. It's a magnet in rev-vdW-DF2, with up to 1.7 μB on an atom, and the learned potentials that proposed its structures take no spin. In rev-vdW-DF2's tests of this slab with Cl, CO and an adatom, a finer k-mesh than the energies' moved an energy of adsorption by up to 0.02 eV (1.2%), a wider cell (where the site was the same) by 0.01 eV (0.7%), and more held layers by 0.02 eV (0.9%), where the percentages are of those energies' mean size. r²SCAN+rVV10 makes the clean slab a stronger magnet than rev-vdW-DF2 does (1.80 μB an atom against 1.67), and can stand apart on it: counted from CH₄ and H₂, it puts a C atom 0.67 eV higher, against at most 0.13 on the pure metals without spin.", "method": "Plane-wave PAW DFT in our DFT code. rev-vdW-DF2 made the structures and vibrations, from starts that learned potentials proposed, and r²SCAN+rVV10, optB88-vdW and RPBE are single points on those structures. optB88-vdW is close kin to rev-vdW-DF2, so their agreement shows little, and RPBE has no dispersion, so it binds large fragments too weakly. A star marks what is adsorbed. Each fragment is alone in its cell on a clean face, where a film that grows is crowded and rough. Energies are electronic, with no zero-point energy unless they say so. The slab is Co100, with its lowest 50 atoms held, in a cell of 1.33 nm² by 25 Å, with a dipole correction. Its k-mesh is 2×2 shifted for structures and 2×2 shifted for energies, which are extrapolated from a Gaussian smearing of 0.2 eV. Each energy had a search for lower electronic states. rev-vdW-DF2's also tested for a magnet, and the other methods have spin only where it found one. Wavenumbers are with the slab held still, so by the reduced mass the stretch of a bond to one of its atoms is too low, by up to about half where that atom is much the lighter. Reactants and products are each at their lowest found, and apart, from runs that aren't among those timed here. Atoms count as bonded within 1.22 times the sum of their covalent radii plus 0.1 Å, and hollows of different stacking aren't told apart.", "search": "The learned potential PET-MAD began 18 scans and 40 guesses with the bonds half made, and refined the lowest, which it also tried at 24 other places. Another learned potential climbed from 32 copies of the lowest tops. DFT tried 3 of the lowest paths, and a lower one may exist. Moves between sites and conformers are taken to be faster than the step. One calculator jumped between all these structures, which is the likely cause of any warning on its trajectory's energy.", "known_errors": ["Against 15 barriers of small molecules on Ru, Rh, Ir and NiAl, derived from measurements (three are those of functionals that match molecular beams, one of them RPBE), the mean absolute error was 0.41 eV (46% of the mean size) in rev-vdW-DF2, 0.50 (55%) in r²SCAN+rVV10, 0.35 (39%) in optB88-vdW and 0.16 (18%) in RPBE. On average rev-vdW-DF2 put the 7 from the gas 0.56 eV (77%) too low, the 5 splittings on the surface 0.29 eV (31%) too low and the 3 recombinations 0.28 eV (22%) too high. In rev-vdW-DF2, 29 differences between them of over 0.2 eV (0.87 on average) were 58% off, and 86% had the right sign. So rev-vdW-DF2 missed our pass mark (0.2 eV and 25%, with differences under 50% off and 85% right in sign). RPBE met it. Trends between faces are barely tested. No measured case had a halogen, a precursor or a large ligand, or was on Mo or a silicide.", "A random 162 steps were searched again on PET-MAD alone, about three times as hard and from another seed. In rev-vdW-DF2 its top was over 0.1 eV lower (about 14% of a typical barrier) in 24, and that much higher in 11. Only 10 of the lower ones were converged saddles that lead to the products, and those were at most 0.5 eV lower.", "As a test of the program alone, VASP made r²SCAN+rVV10 single points on the same structures for 1099 steps of smaller fragments without spin. Its barriers differed from our DFT code's by a mean 0.004 eV (0.6% of their mean size), and by at most 0.03."], "outcome": "The top is a saddle that was converged on DFT's forces, with a negative curvature along its mode. DFT relaxations from its two sides gave the structures before and after it. Those could stop at 0.05 eV/Å, so either may be a shelf and no true minimum.", "top_above_the_reactants_eV": {"rev-vdW-DF2": 0.29, "r²SCAN+rVV10": 0.28, "optB88-vdW": 0.3, "RPBE": 0.43, "range": "0.15 eV, 46% of their mean size (0.02 eV without RPBE)"}, "reaction_energy_eV": {"rev-vdW-DF2": -0.21, "r²SCAN+rVV10": -0.21, "optB88-vdW": -0.16, "RPBE": -0.26, "range": "0.10 eV, 48% of their mean size (0.05 eV without RPBE)", "signs": "agree"}, "rates": {"about": "By transition-state theory, at kT/h over the highest in free energy of the top and the two sides, with no tunnelling, diffusion or count of equivalent paths. Where two fragments meet, a constant is per site, and is to be multiplied by both coverages. The adsorbate's atoms vibrate harmonically on a rigid slab, with imaginary modes and those under 50 cm⁻¹ raised to that, which understates the entropy of what is loosely bound.", "°C": [200, 300, 400], "forward": {"rev-vdW-DF2_zero_point_change_to_the_top_eV": -0.03, "rev-vdW-DF2_prefactor_over_the_top_at_300_°C_per_s": "2.6e+12", "log10_rate_constant_per_s": {"rev-vdW-DF2": [9.6, 10.1, 10.5], "r²SCAN+rVV10": [9.8, 10.3, 10.6], "optB88-vdW": [9.5, 10.0, 10.4], "RPBE": [8.1, 8.9, 9.4], "range": [1.7, 1.4, 1.2], "range_without_RPBE": [0.3, 0.3, 0.2]}}, "backward": {"rev-vdW-DF2_zero_point_change_to_the_top_eV": 0.0, "rev-vdW-DF2_prefactor_over_the_top_at_300_°C_per_s": "3.5e+11", "log10_rate_constant_per_s": {"rev-vdW-DF2": [6.2, 7.2, 7.8], "r²SCAN+rVV10": [6.4, 7.3, 7.9], "optB88-vdW": [6.7, 7.5, 8.1], "RPBE": [4.1, 5.4, 6.3], "range": [2.6, 2.1, 1.8], "range_without_RPBE": [0.5, 0.3, 0.3]}}}, "in_rev-vdW-DF2": {"apart": {"Si(CH3)(N(C(CH3)(NCH(CH3)2))(CH(CH3)2))*": "Si to 3 Co; N to 1 Co (×2)", "iPr-amd*": "N to 2 Co; H to 1 Co; N to 1 Co", "SiCH3*": "Si to 3 Co"}, "along_the_path": {"before": {"eV_against_the_top_on_the_structures_mesh": -0.23, "parting_Si5–N6_Å": 1.92, "bonded": "Si to 3 Co; N to 1 Co (×2)"}, "top": {"eV_against_the_top_on_the_structures_mesh": 0.0, "parting_Si5–N6_Å": 2.6, "bonded": "Si to 4 Co; N to 1 Co (×2)"}, "after": {"eV_against_the_top_on_the_structures_mesh": -0.09, "parting_Si5–N6_Å": 3.38, "bonded": "Si to 3 Co; N to 1 Co (×2)"}}, "at_the_top": {"bonds_to_the_slab_Å": {"Si5–Co(s)": [2.17, 2.17, 2.57, 2.64], "N6–Co(s)": [2.04], "N12–Co(s)": [1.98]}, "own_bonds_Å": {"C1–Si5": 1.88, "N6–C7": 1.36, "C7–C8": 1.52, "C7–N12": 1.33, "N12–C13": 1.49, "C13–C15": 1.53, "C13–C19": 1.53, "N6–C23": 1.49, "C23–C25": 1.53, "C23–C29": 1.52}, "bader_charge_e": -0.01, "bader_charges_e": {"C1": -0.71, "Si5": 1.13, "N6": -1.08, "C7": 0.97, "C8": 0.02, "N12": -1.09, "C13": 0.33, "C15": 0.01, "C19": 0.01, "C23": 0.33, "C25": 0.01, "C29": 0.0}, "work_function_eV": {"clean": 5.22, "with_it": 3.74}, "d_band_centre_of_the_bonded_atoms_when_clean_eV": -1.39, "moment_of_the_cell_μB": {"clean": 165.6, "with_it": 163.56}, "largest_move_of_a_slab_atom_Å": 0.32, "wavenumbers_cm-1": "98i 60 65 77 89 106 123 131 148 154 157 160 172 184 192 216 223 239 245 288 302 318 330 351 389 417 436 473 496 497 582 677 693 722 738 766 799 861 877 891 901 928 929 982 1002 1014 1072 1102 1109 1117 1149 1158 1205 1225 1277 1279 1305 1323 1335 1347 1349 1357 1368 1389 1392 1397 1405 1411 1417 1424 1426 1434 1443 1444 1465 1474 2646 2738 2826 2921 2929 2938 2947 2958 2963 2970 2985 2992 3009 3012 3013 3014 3018 3024 3028 3151", "structure_Å": "C1 0.00 0.00 3.50; H2 1.04 0.36 3.56; H3 -0.67 0.78 3.89; H4 -0.10 -0.91 4.11; Si5 -0.35 -0.30 1.67; N6 -2.62 -1.38 2.33; C7 -3.27 -0.32 2.89; C8 -3.48 -0.30 4.39; H9 -2.53 -0.42 4.93; H10 -3.94 0.62 4.73; H11 -4.14 -1.13 4.70; N12 -3.67 0.69 2.13; C13 -4.23 1.94 2.73; H14 -4.40 2.60 1.84; C15 -3.21 2.76 3.53; H16 -2.28 2.88 2.94; H17 -3.62 3.76 3.71; H18 -2.95 2.32 4.50; C19 -5.62 1.81 3.35; H20 -6.08 2.81 3.40; H21 -5.63 1.38 4.37; H22 -6.26 1.18 2.71; C23 -2.46 -2.57 3.21; H24 -2.29 -2.21 4.24; C25 -3.74 -3.41 3.22; H26 -4.64 -2.81 3.40; H27 -3.88 -3.91 2.24; H28 -3.67 -4.21 3.98; C29 -1.26 -3.45 2.90; H30 -0.31 -2.89 2.82; H31 -1.40 -4.03 1.97; H32 -1.15 -4.21 3.70; Co(s) 0.23 -1.52 -0.03; Co(s) -1.10 0.80 -0.05; Co(s) 1.38 0.68 0.03; Co(s) -2.29 -1.45 0.32; Co(s) -3.57 0.71 0.16"}}, "notes": ["Whatever has over nine atoms other than H is in a wider cell than the rest. Each energy is taken against its own cell's clean slab."], "doubts": ["Some of these results are doubtful; see the notes after them."], "notes_on_the_results": {"doubts": ["The top changes the cell's moment by -2.0 μB in rev-vdW-DF2, but by +0.4 in r²SCAN+rVV10, so their magnetic states may differ."]}, "run_times": ["a search for a fragment's poses with the learned potential PET-MAD (132 atoms): 2,490 s on 16 vCPUs (Intel Xeon).", "a search for a step's saddles with the learned potential PET-MAD (132 atoms): 1,792 s on 16 vCPUs (AMD EPYC).", "rev-vdW-DF2 search for a saddle and its ends in our DFT code, with the learned potential PET-MAD choosing the steps (132 atoms): 5,183 s on 16 vCPUs (Intel Xeon).", "rev-vdW-DF2 relaxation of a slab in our DFT code (100 atoms): 225 s on 16 vCPUs (AMD EPYC).", "rev-vdW-DF2 single point on a slab in our DFT code, with a search for lower electronic states, 3 runs (100 to 132 atoms): 552 to 685 s each on 16 vCPUs (Intel Xeon).", "r²SCAN+rVV10 single point on a slab in our DFT code, with a search for lower electronic states, 2 runs (100 to 132 atoms): 836 to 1,104 s each on 16 vCPUs (Intel Xeon).", "optB88-vdW single point on a slab in our DFT code, with a search for lower electronic states, 2 runs (100 to 132 atoms): 289 to 529 s each on 16 vCPUs (AMD EPYC).", "RPBE single point on a slab in our DFT code, with a search for lower electronic states, 2 runs (100 to 132 atoms): 297 to 351 s each on 16 vCPUs (AMD EPYC).", "searches for saddles and their ends with a learned potential, and not DFT (132 atoms): 32 s on one shared H100.", "rev-vdW-DF2 force constants of an adsorbate by finite differences in our DFT code, 6 runs (132 atoms): 2,146 to 5,348 s each on 16 vCPUs (AMD EPYC, Intel Xeon)."]}